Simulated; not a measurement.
{"formula": "ScSnO2F", "space_group": "P4mm", "property": "spin–orbit splittings at the band edges", "method": {"name": "r²SCAN with spin–orbit coupling", "program": "dft", "known_error": "In our tests on 11 semiconductors with no atom heavier than tellurium, r²SCAN's split-off energies were typically 5% under the measured ones (in Carrier and Wei, arXiv:cond-mat/0403409), while its gaps are usually too narrow, and its spin splittings have had only one test against measurement (Sakano et al., arXiv:1205.3005)."}, "notes": ["The bands, and so the gap, were made self-consistent with spin–orbit coupling, with no atom moved.", "Coordinates of k are in the reciprocal axes of the conventional cell.", "The remaining notes are on the crystal's structure and ground state.", "The gap in r²SCAN is typically 20 to 30% too narrow, by our tests."], "values": {"r²SCAN_gap_without_the_coupling_eV": 2.48, "r²SCAN_gap_with_the_coupling_eV": 2.47, "valence_top_at": "R", "conduction_bottom_at": "near k = (0.01, 0.01, 0.49)", "valence_spin_splitting_meV": 0, "valence_spin_splitting_coefficient_α_eV_Å": 0.09, "conduction_spin_splitting_meV": 5, "conduction_spin_splitting_coefficient_α_eV_Å": 0.21}, "structure": {"cell": {"a": 3.947, "c": 4.719}, "sites": [["Sc", "1a", 0, 0, 0], ["Sn", "1b", 0.5, 0.5, 0.3815], ["O", "2c", 0.5, 0, 0.1313], ["F", "1a", 0, 0, 0.5843]], "relaxed_in": "r²SCAN", "starting_structure": "a calculated one from the Open Quantum Materials Database"}, "ground_state": {"method": "r²SCAN", "program": "dft", "energy_above_hull_meV_per_atom": 128, "magnetic_order": "none"}, "notes_on_the_results": {"notes": ["Without the coupling, neither edge is a threefold level that lies clear of the other bands, so no split-off energy is given.", "Spins at the valence edge: the band's two branches lie within 1 meV of each other. Near R they part by 2αk, with a linear coefficient α of 0.09 eV Å along [0 1 0] and next to nothing across it. The spins keep mostly to one axis, along [1 0 0]. Their component along it makes up 93% of their squared length, with each direction of k weighted by its splitting squared. The points that are equivalent to it, or nearly, have other axes, and over them all the share is 50%. Rashba's pattern makes up 76% of the spins' squared length, with the same weights.", "Spins at the conduction edge: the band's two branches lie 5.0 meV apart. The edge lies 0.014 Å⁻¹ from Z, where time reversal makes them meet, and under 1 meV lower than the band there. Near Z they part by 2αk, with a linear coefficient α of 0.21 eV Å across [0 0 1] and next to nothing along it. The spins circle round the point at right angles to k, in Rashba's pattern. Their component along any one axis makes up at most 50% of their squared length, with each direction of k weighted by its splitting squared. Rashba's pattern makes up 100% of the spins' squared length, with the same weights."]}, "run_times": {"this_property": ["r²SCAN+SOC single point with band energies (5 atoms, 128 k-points, with a search for the band edges over many further k-points): 5 s on 16 vCPUs (AMD EPYC)."]}}